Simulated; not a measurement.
{"formula": "NiPtAu2", "space_group": "R3m", "property": "band gap", "method": {"name": "HSE06, without phonons or spin–orbit coupling", "program": "dft", "known_error": "In our tests HSE06 closed several narrow gaps, of up to 0.3 eV, and an optical one of 0.75 eV. A zero can also be false where the real crystal has a lower symmetry."}, "notes": ["The remaining notes are on the crystal's structure and ground state.", "r²SCAN can give a metal moments that are too large, or that the real one lacks, and can choose the wrong order."], "values": {"band_gap_eV": 0.0}, "structure": {"cell": {"a": 2.815, "c": 27.182}, "sites": [["Ni", "3a", 0, 0, 0], ["Pt", "3a", 0, 0, 0.2609], ["Au", "3a", 0, 0, 0.504], ["Au", "3a", 0, 0, 0.7444]], "relaxed_in": "r²SCAN", "starting_structure": "a calculated one from the Alexandria database"}, "ground_state": {"method": "r²SCAN", "program": "dft", "energy_above_hull_meV_per_atom": 77, "band_gap_eV": 0.0, "band_gap_with_spin_orbit_eV": 0.0, "magnetic_order": "antiferromagnetic"}, "run_times": {"this_property": ["HSE06 single point with band energies (8 atoms, 169 k-points, bands at 6 k-points, spin-polarised): 59 s on 16 vCPUs (AMD EPYC).", "HSE06 single point (8 atoms, 169 k-points, spin-polarised): 42 s on 16 vCPUs (Intel Xeon).", "Together these used 27 vCPU-minutes."]}}